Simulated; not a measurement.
{"formula": "Y2CoNi2", "space_group": "Immm", "property": "altermagnetism and spin splitting", "method": {"name": "r²SCAN", "program": "dft", "known_error": "Its classing of a given order agreed with a second analysis for all 137 antiferromagnets in our tests, so it is as sure as the calculated order and structure."}, "notes": ["The remaining notes are on the crystal's structure and ground state.", "r²SCAN puts the magnetic metals Cr, Fe and Co too low in energy beside many of their compounds, so one that has been made can seem unstable, most of all where that element is among its competing phases.", "r²SCAN can give a metal moments that are too large, or that the real one lacks, and can choose the wrong order."], "values": {"is_altermagnet": false, "largest_spin_moment_within_a_sphere_μB": 1.86}, "structure": {"cell": {"a": 4.103, "b": 5.092, "c": 8.523}, "sites": [["Y", "4i", 0, 0, 0.3072], ["Co", "2b", 0, 0.5, 0.5], ["Ni", "4g", 0, 0.2465, 0]], "relaxed_in": "r²SCAN", "starting_structure": "a calculated one from the Alexandria database"}, "ground_state": {"method": "r²SCAN", "program": "dft", "energy_above_hull_meV_per_atom": 46, "magnetic_order": "antiferromagnetic"}, "notes_on_the_results": {"notes": ["In the calculated order, spins are parallel out to 5.09 Å, and opposed in all of the Co–Co pairs at 5.37 Å and in none at 6.54 Å. The real crystal's pattern can be another.", "It isn't an altermagnet, since a translation takes one spin's atoms to the other's, which makes the two spins' bands the same at every k-point. None of the orders that were searched is one."]}}